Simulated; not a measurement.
{"formula": "Sc3BS6", "space_group": "Cmc2_1", "property": "electric field gradients and quadrupole couplings", "method": {"name": "r²SCAN", "program": "dft", "known_error": "In our tests on 74 crystals, 83 quadrupole couplings of various elements lay typically 10% from the measured ones, and within 25% four times in five, though small ones can be far off."}, "notes": ["The gradients are for atoms at rest. Vzz is the tensor's principal value of largest size. A coupling is the size of eQVzz/h, for the isotope's tabulated quadrupole moment Q (Stone, IAEA, INDC(NDS)-0833, 2021). A site's number counts its element's sites in the structure's order.", "The remaining notes are on the crystal's structure and ground state.", "The gap in r²SCAN is typically 20 to 30% too narrow, by our tests."], "caution": "Some of these results are doubtful; see the notes after them.", "values": {"sites": {"Sc1": {"Vzz_1e21_V_per_m2": 2.51, "asymmetry": 0.82, "isotope": "45Sc", "quadrupole_coupling_size_MHz": 13.4, "highest_NQR_line_MHz": 2.66}, "Sc2": {"Vzz_1e21_V_per_m2": -2.76, "asymmetry": 0.5, "isotope": "45Sc", "quadrupole_coupling_size_MHz": 14.7, "highest_NQR_line_MHz": 3.07}, "B": {"Vzz_1e21_V_per_m2": 0.141, "asymmetry": 0.16, "Vzz_axis": "along b", "isotope": "11B", "quadrupole_coupling_size_MHz": 0.138, "highest_NQR_line_MHz": 0.069}, "S1": {"Vzz_1e21_V_per_m2": 10.8, "asymmetry": 0.07, "isotope": "33S", "quadrupole_coupling_size_MHz": 18.1, "highest_NQR_line_MHz": 9.05}, "S2": {"Vzz_1e21_V_per_m2": 7.01, "asymmetry": 0.13, "isotope": "33S", "quadrupole_coupling_size_MHz": 11.8, "highest_NQR_line_MHz": 5.9}, "S3": {"Vzz_1e21_V_per_m2": 8.87, "asymmetry": 0.45, "isotope": "33S", "quadrupole_coupling_size_MHz": 14.9, "highest_NQR_line_MHz": 7.69}, "S4": {"Vzz_1e21_V_per_m2": 1.08, "asymmetry": 0.95, "isotope": "33S", "quadrupole_coupling_size_MHz": 1.82, "highest_NQR_line_MHz": 1.04}}}, "structure": {"cell": {"a": 10.067, "b": 12.442, "c": 5.943}, "sites": [["Sc", "4a", 0, 0.0966, 0], ["Sc", "8b", 0.1825, 0.4002, 0.1074], ["B", "4a", 0, 0.301, 0.6528], ["S", "4a", 0, 0.2912, 0.3291], ["S", "4a", 0, 0.4466, 0.7772], ["S", "8b", 0.1532, 0.237, 0.8007], ["S", "8b", 0.1637, 0.0353, 0.3029]], "relaxed_in": "r²SCAN", "starting_structure": "a calculated one from the Alexandria database"}, "ground_state": {"method": "r²SCAN", "program": "dft", "energy_above_hull_meV_per_atom": 94, "magnetic_order": "none"}, "notes_on_the_results": {"notes": ["By Löwdin's projections, B's p orbital along the axis of Vzz holds 0.75 electrons, and the two across it 0.77 each on average. These counts move charge from anions to cations, so they compare only between sites with like neighbours, and to about 0.03 electron. In our tests an imbalance of under 0.2 electron followed the gradient poorly.", "Where the asymmetry is near 1, Vzz's sign and axis say little."]}, "run_times": {"this_property": ["r²SCAN single point with electric field gradients (20 atoms, 120 k-points): 30 s on 4 vCPUs (AMD EPYC).", "r²SCAN single point (20 atoms, 120 k-points): 37 s on 4 vCPUs (AMD EPYC).", "Together these used 4.5 vCPU-minutes."]}}